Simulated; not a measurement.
{"formula": "KAgOsBr6", "space_group": "P312", "property": "magnetic ordering temperature, exchange couplings and magnons", "method": {"name": "r²SCAN+rVV10 fit to collinear orders' energies, with a classical Monte Carlo", "program": "The DFT code and UppASD 6.0.2", "known_error": "On insulators in our tests, it came within a quarter of the measured ordering temperature for 8 of 17, and was mostly too high."}, "notes": ["These values belong to the calculated collinear order, which may well not be the real one, and another order would have others.", "The couplings are from the energies of collinear orders, with the relaxed crystal held. 10 runs were made, in cells of up to 36 atoms. The k-meshes have 16 to 48 points. The order's distortion, which is averaged out of the structure, is left out of these runs too. It lowers the calculated order, so the model can understate that order's stability and its ordering temperature.", "The Curie–Weiss temperature is much rougher than an ordering temperature, and can have the wrong sign where couplings compete.", "With the same couplings, quantum spins S would have mean-field and Curie–Weiss temperatures (S + 1)/S times as large as these classical ones.", "The values leave out spin–orbit coupling.", "The remaining notes are on the crystal's structure and ground state.", "Without a U, the gap in r²SCAN+rVV10 of a compound with moments on an open d shell can be several times too narrow.", "The magnetic orders were compared without spin–orbit coupling, which is strong on Os, and can change which is lowest.", "r²SCAN+rVV10 can choose the wrong magnetic order, or give one to a crystal that really has none."], "caution": "Some of these results are doubtful; see the notes after them.", "structure": {"cell": {"a": 7.018, "c": 6.672}, "sites": [["K", "1a", 0, 0, 0], ["Ag", "1d", "1/3", "2/3", 0.5], ["Os", "1f", "2/3", "1/3", 0.5], ["Br", "6l", 0.3852, 0.0368, 0.7161]], "relaxed_in": "r²SCAN+rVV10", "starting_structure": "a calculated one from the Alexandria database"}, "values": {"neel_temperature_K": null}, "ground_state": {"method": "r²SCAN+rVV10", "program": "dft", "energy_above_hull_meV_per_atom": 65, "magnetic_order": "antiferromagnetic"}, "notes_on_the_results": {"notes": ["The fit is too poor for any of the figures below to be given as a value. Such a misfit comes from couplings of more than two spins, from orbitals that are filled differently in different orders, or from longer couplings than could be fitted.", "They are fitted to E = −Σ J e·e over pairs of unit vectors, so a positive J favours parallel spins. There are 2 couplings, out to 7.0 Å, which take in those of longer bonds. The fit misses the energies by 4.0 meV per spin, where those energies span 34 meV per spin. The spins are Os 2.0 μB, by the orders' net moments.", "The chief couplings in meV, each with the first atom's number of such neighbours and how their spins lie: Os–Os +4.43 (2 at 6.67 Å, opposed), −6.25 (6 at 7.02 Å, parallel).", "All of one atom's couplings add up to: Os −46.4 meV. In such a sum each counts as positive where it favours this order. In the model, parallel spins lie 8.9 meV per spin below this order, with the structure held.", "Cooled in UppASD, the model ends in a spiral or canted state, 37 meV per spin below this order. In that state the Os–Os pairs at 6.67 Å that are opposed in this order have a mean cosine of +1.00, and the Os–Os pairs at 7.02 Å that are parallel in this order have a mean cosine of −0.50.", "In a classical Monte Carlo (UppASD) the cooled state orders at 61 K, against 107 K in mean field. That state isn't the collinear order that was calculated. The Curie–Weiss temperature is −111 K for these classical spins.", "The remaining notes are on the crystal's structure and ground state.", "A distortion to a lower symmetry strains the crystal by up to 1.7% and shifts atoms by up to 0.08 Å, which is averaged out in the structure that is given."]}, "run_times": {"this_property": ["r²SCAN+rVV10 single point, 10 runs (spin-polarised): from 16 s (18 atoms, 48 k-points) to 2.1 min (36 atoms, 18 k-points) on 16 vCPUs (Intel Xeon), summing to 8.7 min.", "UppASD, classical Heisenberg Monte Carlo temperature scan with the model's ground state (2 spins and 8 couplings per cell, supercells of some thousands of spins): 38 s on 16 vCPUs (AMD EPYC).", "Together these used 2.5 vCPU-hours."]}}